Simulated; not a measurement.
{"formula": "Ca2Rh2Cu", "space_group": "Immm", "property": "electric field gradients and quadrupole couplings", "method": {"name": "r²SCAN", "program": "dft", "known_error": "In our tests on 74 crystals, none a known magnet or with a U, 83 quadrupole couplings lay typically 10% from the measured ones, but small ones can be far off, and in four salts with nearly degenerate d orbitals Fe's Mössbauer splittings were mostly 1.6 to 3 times too large."}, "notes": ["The gradients are for atoms at rest. Vzz is the tensor's principal value of largest size. A coupling is the size of eQVzz/h, for the isotope's tabulated quadrupole moment Q (Stone, IAEA, INDC(NDS)-0833, 2021).", "The gradients are those of the magnetic state, whose order, uneven filling of the orbitals or slight distortion can give a site a gradient or an asymmetry that the structure's symmetry forbids. Where it makes a site's atoms differ, the largest is given. An NQR line leaves out the hyperfine field of that order, which would split it."], "caution": "Some of these results are doubtful; see the notes after them.", "structure": {"cell": {"a": 4.325, "b": 5.201, "c": 8.805}, "sites": [["Ca", "4i", 0, 0, 0.3032], ["Rh", "4g", 0, 0.2558, 0], ["Cu", "2b", 0, 0.5, 0.5]], "relaxed_in": "r²SCAN", "starting_structure": "a calculated one from the Alexandria database"}, "values": {"sites": {"Ca": {"Vzz_1e21_V_per_m2": -2.74, "asymmetry": 0.61, "isotope": "43Ca", "quadrupole_coupling_size_MHz": 2.7, "highest_NQR_line_MHz": 0.557}, "Rh": {"Vzz_1e21_V_per_m2": 2.55, "asymmetry": 0.95}, "Cu": {"Vzz_1e21_V_per_m2": -3.45, "asymmetry": 0.86, "Vzz_axis": "along a", "isotope": "63Cu", "quadrupole_coupling_size_MHz": 18.3, "highest_NQR_line_MHz": 10.2}}}, "ground_state": {"method": "r²SCAN", "program": "dft", "energy_above_hull_meV_per_atom": 32, "magnetic_order": "antiferromagnetic"}, "notes_on_the_results": {"notes": ["By Löwdin's projections, Cu's d orbitals hold 9.71 electrons, and dxy + dx²−y² − (dxz + dyz)/2 − dz² is +0.07, with z along the axis of Vzz. These counts move charge from anions to cations, so they compare only between sites with like neighbours, and to about 0.03 electron. A positive imbalance makes Vzz more positive, but uneven p orbitals, which aren't counted, often outweigh it.", "At Ca and Rh, a coarser mesh of k-points may change the gradient by up to a quarter, or by 0.04 × 10²¹ V/m² where it is small.", "Where the asymmetry is near 1, Vzz's sign and axis say little.", "The remaining notes are on the crystal's structure and ground state.", "DFT often gives a metal weak moments that the real one lacks, so this one's may not be real.", "The ground state leaves out spin–orbit coupling, which is strong on Rh, and can change or remove the moments, and with them the order and any gap."]}, "run_times": {"this_property": ["r²SCAN single point with electric field gradients, 2 runs (10 atoms, spin-polarised): 93 s (1,008 k-points) and 3.1 min (2,304 k-points) on 16 vCPUs (AMD EPYC).", "r²SCAN single point (10 atoms, 480 k-points, spin-polarised): 79 s on 16 vCPUs (AMD EPYC).", "Together these used 96 vCPU-minutes."]}}